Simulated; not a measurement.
{"formula": "BaPd6Ge4", "space_group": "P-6m2", "property": "orbital make-up of the electronic states", "method": {"name": "r²SCAN, with Löwdin's projections of the states", "program": "our DFT code", "known_error": "In our tests on 61 crystals, our DFT code and VASP agreed within 0.05 eV on a centre and 1 point on a share nine times in ten, but another choice of orbitals often changes a share by 10 to 60% of itself, and typically moves a centre by 0.1 eV, or by 0.3 for an early metal's d and 0.7 for a metal's p."}, "notes": ["Our DFT code projects the states on free atoms' orbitals, made orthogonal by Löwdin's method, and our own script averages over energy, so counts and shares are approximate.", "A shell's centre is the mean energy of the middle 80% of its filled states, over all its element's atoms, and its marks are the means around their 10% and 90% points. Its count includes its share of the bonds, so a formally empty shell has one too.", "Energies are from the Fermi level, and states are counted down to −12 eV, or −17 for Ba 5p, Ge 4s and Ge 4p. A shell may have gaps between its marks, so its centre is a mean and needn't be a level. Weight in a distant band can pull a mark far out, and the centre too.", "Densities of states are of both spins, and are converged to about 5%, except beside narrow peaks and in dips. Those at the Fermi level are averaged over about 0.1 eV, so beside a steep edge they take in its tail.", "The rest of the states lies in shells that aren't named, such as most elements' outer s, or in no orbital, as between the atoms. Most metals' empty p shells aren't projected on, so their neighbours' counts and shares take in part of that weight.", "The empty d shell of Ba is projected on for the shares, and not for the counts.", "The d shell of Ba is wide enough to take in part of the neighbours' states, so its weight at the Fermi level can be too high.", "These states are calculated without spin–orbit coupling, which would split Ba 5p."], "values": {"filled_shells": {"Ba 5p": {"electrons_per_atom": 5.9, "centre_eV": -13.36, "lower_mark_eV": -13.6, "upper_mark_eV": -11.0}, "Pd 4d": {"electrons_per_atom": 9.3, "centre_eV": -3.5, "lower_mark_eV": -5.3, "upper_mark_eV": -2.0}, "Ge 4s": {"electrons_per_atom": 1.5, "centre_eV": -8.97, "lower_mark_eV": -11.2, "upper_mark_eV": -2.4}, "Ge 4p": {"electrons_per_atom": 2.8, "centre_eV": -3.85, "lower_mark_eV": -7.0, "upper_mark_eV": -0.7}}, "states_at_the_fermi_level_per_eV_per_atom": 0.39, "mean_states_per_eV_per_atom_in_ranges_from_the_fermi_level": {"−1.5 to 0 eV": 0.38, "−0.3 to 0 eV": 0.36, "0 to 0.3 eV": 0.44, "0 to 1.5 eV": 0.4}, "shares_at_the_fermi_level_percent": {"Ge 4p": 38, "Pd 4d": 35, "Ba 5d": 12, "Ge 4s": 4, "the rest": 11}, "states_at_the_fermi_level_per_eV_per_atom_of_its_element": {"Ba 5d": 0.51, "Pd 4d": 0.25, "Ge 4s": 0.046, "Ge 4p": 0.41}}, "structure": {"cell": {"a": 7.288, "c": 4.138}, "sites": [["Ba", "1a", 0, 0, 0], ["Pd", "3j", 0.535, 0.465, 0], ["Pd", "3k", 0.2044, 0.7956, 0.5], ["Ge", "1c", "1/3", "2/3", 0], ["Ge", "3k", 0.7979, 0.2021, 0.5]], "relaxed_in": "r²SCAN", "starting_structure": "a calculated one from the Alexandria database"}, "ground_state": {"method": "r²SCAN", "program": "our DFT code", "energy_above_hull_meV_per_atom": 33, "magnetic_order": "none"}, "notes_on_the_results": {"notes": ["Within 1.5 eV of the Fermi level the density of states, per eV and atom and averaged over about 0.1 eV, is highest (0.54) at +0.55 eV. It stays above half of that from −1.53 to +0.97 eV, which reaches beyond those 1.5 eV. Within 1.5 eV of the Fermi level it is lowest (0.26) at +1.00 eV."]}, "run_times": {"this_property": ["Our DFT code, r²SCAN single point with density of states, 2 runs (11 atoms, 324 k-points, 1,936-point k-mesh for the density of states): 31 to 36 s each on 16 vCPUs (AMD EPYC).", "Of these, the runs added for the analysis of the shells (methods run: r²SCAN) used 9.6 vCPU-minutes.", "Of these, the runs added for the analysis of the Fermi level (methods run: r²SCAN) used 8.3 vCPU-minutes.", "A calculation may also rest on runs that weren't added for it."]}}